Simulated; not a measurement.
{"formula": "SiSe2", "space_group": "Ibam", "property": "point defect", "of": {"defect": "As on Si's site"}, "method": {"name": "r²SCAN+rVV10 supercell at one k-point, searched from several starting structures in PBEsol, corrected for its size, and set against HSE06's band edges, with the energies of the states that are stable or nearly so from a larger supercell of 96 atoms", "program": "VASP 6.6.1, with our DFT code for the band edges and the permittivity, and pydefect 0.10.1 for the correction", "known_error": "Twenty donors' levels were 0.15 eV from measured ones on average, but the seven deeper than 0.1 eV were 0.4 off and the worst 1.4; formation energies were 0.5 eV off for Schottky and Frenkel pairs, nearly all in halides, and a like calculation of neutral oxygen vacancies was 0.8 eV off; those tests had no larger supercell."}, "notes": ["Charges from +1 to −1 were calculated, in a supercell of 48 atoms whose images lie 11.7 Å apart. There, at one mean-value k-point, away from Γ, VASP relaxed eight defect structures with PBEsol, and then, with r²SCAN+rVV10, the best at each charge that the defect held. A relaxation stops, often at its first step in the second functional, once it is predicted to gain under 4 meV more in the first or 8 meV in the second, and that gain is counted. One that runs out of steps may have up to 50 meV left. The size correction (after Kumagai and Oba) uses a static permittivity of 4.3 to 9.2 by axis.", "The remaining notes are on the crystal's structure and ground state.", "A real form can lie above another if it is made at high pressure or temperature. DFT can also misrank two forms, as r²SCAN puts rutile above anatase, and hcp Co above bcc.", "The gap in r²SCAN+rVV10 is typically 20 to 30% too narrow, by our tests."], "caution": "Some of these results are doubtful; see the notes after them.", "structure": {"cell": {"a": 5.999, "b": 9.57, "c": 5.849}, "sites": [["Si", "4a", 0, 0, 0.25], ["Se", "8j", 0.2146, 0.1244, 0]], "relaxed_in": "r²SCAN+rVV10", "starting_structure": "a measured one from the Crystallography Open Database"}, "values": {"host_band_gap_eV": 2.62, "stable_charges": [1, 0, -1], "transition_levels": [{"charges": "+1/0", "above_valence_band_eV": 0.7, "below_conduction_band_eV": 1.92}, {"charges": "0/-1", "above_valence_band_eV": 1.47, "below_conduction_band_eV": 1.15}], "formation_energy_with_fermi_level_at_valence_band_top_eV": {"+1": 0.28, "0": 0.98, "-1": 2.46}, "formation_energy_with_fermi_level_in_mid_gap_eV": 0.98, "growth_for_these_energies": {"favours_the_defect": "most", "chemical_potentials_from_elements_at_0_K_eV": {"As": -0.34, "Si": -1.47}, "in_equilibrium_with": ["elemental Se", "solid As₂Se₃ from the Materials Project"]}, "unpaired_electrons": {"+1": 0, "0": 1, "-1": 0}, "capture_of_a_carrier": {"charge_before": -1, "captures": "hole", "zero_phonon_line_eV": 1.47, "relaxation_energy_eV": 0.48, "mean_phonon_energy_meV": 21, "huang_rhys_factor": null, "classical_barrier_to_nonradiative_capture_eV": 0.52, "emission_peak_if_radiative_eV": 1.0, "emission_width_at_300_K_eV": 0.38}}, "ground_state": {"method": "r²SCAN+rVV10", "program": "our DFT code", "energy_above_hull_meV_per_atom": 15, "magnetic_order": "none"}, "notes_on_the_results": {"notes": ["Aligned by the mean electrostatic potential, HSE06's valence-band top lies 0.34 eV below r²SCAN+rVV10's, and its conduction-band bottom 0.27 eV above r²SCAN+rVV10's, whose gap is 2.01 eV with the supercell's settings. Unless it is said below, a deep level stays put while those edges move, so its depth changes by that edge's shift.", "With r²SCAN+rVV10, VASP also relaxed the states that are stable or nearly so in a larger supercell, of 96 atoms whose images lie 15.1 Å apart, and corrected them likewise. That changed their energies by −0.03 eV at +1, −0.06 eV at 0 and −0.04 eV at −1. The results include those changes, while the structures, the relaxation that follows a capture and any other state's energy are the first cell's. Counting from the valence-band top, the first cell alone gave (+1/0) at 0.73 eV; (0/−1) at 1.46 eV.", "At a charge of +1, it has 4 Se at 2.35 Å, where Si had 4 Se at 2.28 Å. At a charge of 0, with one unpaired electron and 92% of the atoms' spin on four Se and one As, it has 4 Se at 2.45 Å, where Si had 4 Se at 2.28 Å. At a charge of −1, it has 4 Se at 2.46 to 2.68 Å, where Si had 4 Se at 2.28 Å, and lies 0.7 Å off the site, and 2 Se atoms have moved 0.7 Å away from the defect's site.", "At a charge of −1 the defect can capture a hole from the valence-band top, which frees 1.47 eV. The atoms then move, by 11.1 amu^½ Å in mass-weighted distance, and give 0.48 eV to phonons, so the emission peaks at 1.00 eV. Of that relaxation, 0.07 eV is the correction for the cell's size, mostly for the ions' polarisation beyond it. The motion and its forces are only those within the cell. By the forces that set off that motion, the phonons' mean energy is 21 meV, and so the Huang–Rhys factor is 23. That makes the band 0.23 eV wide at half its height in the cold, and 0.38 eV at 300 K. The two states' parabolas cross 0.52 eV up, which is the classical barrier to capture without light. Any error in HSE06's gap passes into these energies. Stiff modes rule the phonons' mean energy, and far softer ones the atoms' motion, so that Huang–Rhys factor can't be trusted. In our tests in GaN, this method's emission peaks were 0.15 to 0.9 eV too low.", "With the Fermi level less than 0.16 eV below the conduction-band bottom its energy is below zero, so it would form until it had pushed the Fermi level back.", "Only the nearest neighbours are listed, so longer bonds may be left out. HSE06 often makes so wide a gap too narrow, by a few tenths of an eV or, in the widest, by over 2 eV, so levels may lie further from one edge or both than is given, and one just inside the true gap may be missed. The edges' error also passes into the formation energies of charged states, and of those with a shallow or localised carrier.", "The remaining notes are on the crystal's structure and ground state.", "The crystal lies 15 meV per atom above another structure of this formula, one built by analogy with a form of SiS₂, in space group P2_1/c, whose strongest bonds, judged by their lengths, form layers."]}, "run_times": {"this_property": ["Our DFT code, r²SCAN single point, 2 runs (6 atoms): 4 s (72 k-points) and 8 s (245 k-points) on 4 vCPUs (Intel Xeon 6975P-C).", "Our DFT code, r²SCAN single point with band energies, 3 runs (6 atoms): from 4 s (5×5×5 k-mesh, bands at 4 k-points) to 15 s (72 k-points, bands at 78 k-points) on 4 vCPUs, summing to 25 s.", "Our DFT code, HSE06 single point with band energies (6 atoms, 4×4×4 k-mesh, bands at 2 k-points): 30 s on 16 vCPUs (Intel Xeon).", "Our DFT code, r²SCAN DFPT Γ-point phonons, permittivity and Born charges with their ground state (6 atoms, 5×5×5 k-mesh, further k-points of its own for the field's response): 60 s on 4 vCPUs (Intel Xeon Platinum 8488C).", "pydefect, finite-size charge corrections, 10 runs: 2 s each on 4 vCPUs, summing to 20 s.", "Its runs, timed or not, include those on the perfect crystal, and any on an element, but not those behind its hull of competing phases."]}}